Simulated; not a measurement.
{"formula": "CuZnP2O7", "space_group": "P-1", "property": "magnetic ground state among collinear orders", "method": {"name": "r²SCAN", "program": "dft", "known_error": "On insulators without a U in our tests, it told rightly whether a magnet has a net moment or is an antiferromagnet in 124 of 135, missed measured ordered moments by 0.4 μB on average, and gave an order to 9 of 22 that really have none. Its competing phases and elements may have used any of our builds. Put on one zero, their energies agreed within 0.13 meV per atom in nine of ten, but about one magnetic run in fifty ended in another state."}, "notes": ["The moments are spins alone, and a site's is that within a sphere whose radius is about 0.4 of its atom's shortest bond.", "A label such as O1 counts that element's sites, in the structure's order."], "caution": "Some of these results are doubtful; see the notes after them.", "values": {"magnetic_order": "antiferromagnetic", "kind_of_order_is_decided_in_this_method": true, "net_moment_μB_per_formula_unit": 0.0, "site_moments_μB": {"Cu": [0.72, -0.72], "O1": [0.04, -0.04], "O2": [0.05, -0.05], "O3": [0.04, -0.04], "O5": [0.04, -0.04]}, "list_of_orders": [{"order": "the ground state's order (spins opposed in all of the Cu–Cu pairs at 3.24 Å, none at 5.25 Å, all at 5.33 Å and none at 5.65 Å)", "energy_meV_per_magnetic_atom": -6.0}, {"order": "spins opposed in all of the Cu–Cu pairs at 3.24 Å, all at 5.25 Å, none at 5.33 Å and all at 5.65 Å", "energy_meV_per_magnetic_atom": -5.8}, {"order": "spins opposed in none of the Cu–Cu pairs at 3.24 Å, none at 5.25 Å, all at 5.33 Å and none at 5.65 Å", "energy_meV_per_magnetic_atom": -5.8}, {"order": "spins opposed in none of the Cu–Cu pairs at 3.24 Å, all at 5.25 Å, none at 5.33 Å and all at 5.65 Å", "energy_meV_per_magnetic_atom": -5.5}, {"order": "parallel spins", "energy_meV_per_magnetic_atom": 0}]}, "structure": {"cell": {"a": 6.279, "b": 6.08, "c": 7.113, "alpha": 75.96, "beta": 69.68, "gamma": 80.83}, "sites": [["Cu", "2i", 0.0939, 0.1617, 0.2763], ["Zn", "2i", 0.285, 0.4403, 0.6985], ["P", "2i", 0.2105, 0.6582, 0.2645], ["P", "2i", 0.3612, 0.8998, 0.826], ["O", "2i", 0.0663, 0.4889, 0.2446], ["O", "2i", 0.0514, 0.8472, 0.3549], ["O", "2i", 0.215, 0.7648, 0.7656], ["O", "2i", 0.248, 0.1311, 0.8658], ["O", "2i", 0.3943, 0.1027, 0.3093], ["O", "2i", 0.3699, 0.5439, 0.3862], ["O", "2i", 0.3775, 0.7501, 0.0443]], "relaxed_in": "r²SCAN", "starting_structure": "a calculated one from the Materials Project"}, "ground_state": {"method": "r²SCAN", "program": "dft", "energy_above_hull_meV_per_atom": 10}, "notes_on_the_results": {"notes": ["By their coarse meshes of k-points, the list's energies can be several meV off.", "The crystal's relaxation moved far from the starting structure.", "The crystal lies 10 meV per atom above another structure of this formula, one from the Materials Project in space group P-1 too but with its atoms arranged differently.", "Spins are opposed in all of the Cu–Cu pairs at 3.24 Å. The spins form alternating (1 −1 2) layers, 2.6 Å apart.", "This is the lowest state found from 17 collinear starts. The list's distances and energies, per Cu, are from rougher runs with fewer k-points, on the structure relaxed from parallel spins. With the full k-points, and relaxed only where that promised a gain, this state lies 6.0 meV per Cu below parallel spins. Relaxing this order promised next to no gain, so its structure is the one to which the parallel start relaxed. The list leaves out further states, from −4.3 up.", "Without a U, the gap in r²SCAN of a compound with moments on an open d shell can be several times too narrow."]}}